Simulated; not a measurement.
{"formula": "Rb3Ce(AsO4)2", "space_group": "P-3m1", "property": "electric field gradients and quadrupole couplings", "method": {"name": "r²SCAN+U (U = 1 eV on Ce)", "program": "dft", "known_error": "In our tests on 74 crystals, none a known magnet or with a U, 83 quadrupole couplings lay typically 10% from the measured ones, but small ones can be far off, and in four salts with nearly degenerate d orbitals Fe's Mössbauer splittings were mostly 1.6 to 3 times too large."}, "notes": ["The gradients are for atoms at rest. Vzz is the tensor's principal value of largest size. A coupling is the size of eQVzz/h, for the isotope's tabulated quadrupole moment Q (Stone, IAEA, INDC(NDS)-0833, 2021). A site's number counts its element's sites in the structure's order.", "Spin–orbit coupling is left out, which can move the gradients at and beside Ce. In our tests it moved some heavy elements' by next to nothing, and Bi's in Bi₂Se₃ by over half.", "The gradients are those of the magnetic state, whose order, uneven filling of the orbitals or slight distortion can give a site a gradient or an asymmetry that the structure's symmetry forbids. Where it makes a site's atoms differ, the largest is given. An NQR line leaves out the hyperfine field of that order, which would split it.", "The remaining notes are on the crystal's structure and ground state.", "In our tests on UO₂, CeO₂ and CeF₃, the gap in r²SCAN+U was about 1 to 3 eV too narrow (against the measured gaps in Chen and Kaltsoyannis, J. Phys. Chem. C 126, 11426, 2022; Lukens et al., Chemical Science, 2023; and Itoh et al., Journal of Luminescence, 2009).", "r²SCAN+U can choose the wrong magnetic order, or give one to a crystal that really has none."], "caution": "The crystal's structure or ground state is in some doubt; see the notes after the results.", "structure": {"cell": {"a": 6.063, "c": 7.963}, "sites": [["Rb", "1a", 0, 0, 0], ["Rb", "2d", "1/3", "2/3", 0.2959], ["Ce", "1b", 0, 0, 0.5], ["As", "2d", "1/3", "2/3", 0.7541], ["O", "2d", "1/3", "2/3", 0.9611], ["O", "6i", 0.1825, 0.8175, 0.6735]], "relaxed_in": "r²SCAN+U (U = 1 eV on Ce)", "starting_structure": "a calculated one from the Alexandria database"}, "values": {"sites": {"Rb1": {"Vzz_1e21_V_per_m2": -0.136, "asymmetry": 0.0, "isotope": "87Rb", "quadrupole_coupling_size_MHz": 0.438, "highest_NQR_line_MHz": 0.219}, "Rb2": {"Vzz_1e21_V_per_m2": -0.49, "asymmetry": 0.0, "isotope": "87Rb", "quadrupole_coupling_size_MHz": 1.59, "highest_NQR_line_MHz": 0.794}, "Ce": {"Vzz_1e21_V_per_m2": null}, "As": {"Vzz_1e21_V_per_m2": -8.11, "asymmetry": 0.0, "Vzz_axis": "along c (towards a neighbouring O)", "isotope": "75As", "quadrupole_coupling_size_MHz": 61.0, "highest_NQR_line_MHz": 30.5}, "O1": {"Vzz_1e21_V_per_m2": 13.4, "asymmetry": 0.0, "isotope": "17O", "quadrupole_coupling_size_MHz": 8.29, "highest_NQR_line_MHz": 2.49}, "O2": {"Vzz_1e21_V_per_m2": 11.7, "asymmetry": 0.01, "isotope": "17O", "quadrupole_coupling_size_MHz": 7.24, "highest_NQR_line_MHz": 2.17}}}, "ground_state": {"method": "r²SCAN+U", "program": "dft", "energy_above_hull_meV_per_atom": 0, "magnetic_order": "ferromagnetic", "kind_of_order_is_decided_in_this_method": false}, "notes_on_the_results": {"notes": ["In 10²¹ V/m², Vzz comes out as +2.07 (asymmetry 0.00) at Ce. That isn't given as a value, since the f shell may be partly filled, and this calculation can't be relied on for which of its orbitals are filled.", "By Löwdin's projections, As's p orbital along the axis of Vzz holds 0.68 electrons, and the two across it 0.69 each on average. These counts move charge from anions to cations, so they compare only between sites with like neighbours, and to about 0.03 electron. In our tests an imbalance of under 0.2 electron followed the gradient poorly.", "The remaining notes are on the crystal's structure and ground state.", "The magnetic order is undecided, since the lowest states are too close to rank with confidence.", "The electrons with a U may settle in several states, and this is the lowest that a search found in this cell."]}, "run_times": {"this_property": ["r²SCAN+U single point with electric field gradients (14 atoms, 144 k-points, spin-polarised): 18 s on 4 vCPUs (AMD EPYC).", "r²SCAN+U single point (14 atoms, 144 k-points, spin-polarised): 22 s on 4 vCPUs (AMD EPYC).", "Together these used 2.7 vCPU-minutes."]}}